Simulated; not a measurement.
{"formula": "Mg30NiFeO32", "space_group": "P4/mmm", "property": "lattice thermal conductivity", "of": {"temperature_K": 300}, "method": {"name": "the phonons' Boltzmann equation with three-phonon, four-phonon and isotope scattering but none by spins, and wave-like tunnelling between branches, on forces from r²SCAN+U", "program": "The DFT code, phono3py 4.13 and FourPhonon 1.3, with our own scripts for the force constants", "known_error": "In our test of r²SCAN near 300 K on 44 crystals that are bonded in three dimensions, it lay typically 13% above single crystals' measured values and 50% above polycrystals', and one in ten was off by a factor of 2. None of those was a metal or a magnet, or held hydrogen."}, "notes": ["The conductivity is a mean over directions, for the perfect lattice as it is at 0 K, whether or not that survives to this temperature.", "The force constants were fitted to the forces in 22 randomly displaced supercells, with Born charges found by perturbation theory with PBEsol+U, on the crystal as relaxed in that, with a U of 3.5 eV on Fe and 6.2 eV on Ni.", "The forces are those of the ferrimagnetic state that was calculated, at 0 K. Heat that the spins carry is left out, and so is their scattering of phonons. That scattering would lower the lattice's part, above all where the spins are disordered. In our test at 300 K, MnF₂, MnO and MnTe, and NiO and Fe₂O₃ with a U, came out at 0.7 to 1.4 times their measured conductivities, but Cr₂O₃ at 3.4 times.", "The strongest bonds set the cubic forces' share, which says little of a loosely held atom.", "The carriers' medians are weighted by the heat that each mode carries, and that of the free path needn't be the product of the other two. These medians follow whichever modes still carry the heat, so more scattering can raise them.", "Branches are counted from the lowest at each wavevector.", "The phonons' mesh has 125 wavevectors, and a listed mode's share of the heat is that of all its equivalent wavevectors together. The modes nearest Γ also stand for the longer waves that the mesh misses, so their shares, and those of the lowest frequencies, depend on the mesh.", "Tunnelling between branches is in the conductivity, and is left out of the shares of the heat and of the medians.", "This cell is nearly made up of copies of a smaller one, whose branches it folds together, so tunnelling's share isn't settled. In our test, on structures that a learned potential relaxed and with its forces, practically pure MgO, Si and AlN in cells of 16 to 64 atoms got 11 to 25% less conductivity than in their own cells, and up to 22% of it counted as tunnelling, against under 1%.", "The crystal is taken as perfectly ordered, and any mixing of its elements on one kind of site, as in a solid solution, would usually lower the conductivity, and greatly if their masses differ widely.", "An element's sites are numbered in the order in which the structure lists them.", "The heat capacity and the diffusivity too are the vibrations' alone.", "Wavevectors q are in the reciprocal axes of the conventional cell.", "The remaining notes are on the crystal's structure and ground state.", "In our tests on oxides, the gap in r²SCAN with a U missed measured ones by 0.5 eV on average, and was about as often too wide as too narrow.", "r²SCAN+U can choose the wrong magnetic order, or give one to a crystal that really has none."], "caution": "Some of these results are doubtful; see the notes after them.", "values": {"conductivity_W_per_m_K": 30, "conductivity_by_axis_W_per_m_K": {"a": 29, "b": 29, "c": 32}, "isotopically_pure_conductivity_W_per_m_K": 31, "conductivity_in_100_nm_grains_W_per_m_K": 13, "conductivity_by_axis_within_one_100_nm_grain_W_per_m_K": {"a": 13, "b": 13, "c": 14}, "frequency_below_which_heat_is_carried_in_100_nm_grains_cm-1": {"50%": 168, "90%": 401}, "percent_of_heat_by_the_lowest_three_branches_in_100_nm_grains": 41, "lattice_thermal_diffusivity_mm2_per_s": 9.1, "isochoric_heat_capacity_MJ_per_m3_K": 3.3, "heat_carriers": {"median_free_path_nm": 210, "median_speed_km_per_s": 6.0, "median_lifetime_ps": 36, "percent_of_heat_capacity_that_carries_half_the_heat": 0.2}, "frequency_below_which_heat_is_carried_cm-1": {"50%": 75, "90%": 315}, "percent_of_heat_by_frequency_cm-1": {"0 to 50": 31, "50 to 100": 24, "100 to 150": 22, "150 to 200": 6, "200 to 250": 3, "250 to 300": 3, "300 to 350": 4, "350 to 400": 3, "over 400": 4}, "percent_of_heat_by_branch": {"1": 21, "2": 44, "3": 9, "4": 4, "5": 2, "6": 2, "7 to 192": 19}, "modes_that_carry_the_most_heat": [{"branch": 2, "at": "q = (1/5, 0, 0)", "equivalent_wavevectors": 4, "frequency_cm-1": 49, "speed_km_per_s": 6.2, "lifetime_ps": 180, "percent_of_heat": 10.3}, {"branch": 2, "at": "q = (1/5, 0, 1/5)", "equivalent_wavevectors": 8, "frequency_cm-1": 70, "speed_km_per_s": 6.2, "lifetime_ps": 99, "percent_of_heat": 9.8}, {"branch": 1, "at": "q = (1/5, 0, 0)", "equivalent_wavevectors": 4, "frequency_cm-1": 48, "speed_km_per_s": 6.0, "lifetime_ps": 180, "percent_of_heat": 9.6}, {"branch": 2, "at": "q = (0, 0, 1/5)", "equivalent_wavevectors": 2, "frequency_cm-1": 50, "speed_km_per_s": 6.2, "lifetime_ps": 200, "percent_of_heat": 5.8}, {"branch": 1, "at": "q = (0, 0, 1/5)", "equivalent_wavevectors": 2, "frequency_cm-1": 50, "speed_km_per_s": 6.2, "lifetime_ps": 200, "percent_of_heat": 5.8}, {"branch": 2, "at": "q = (1/5, 1/5, 0)", "equivalent_wavevectors": 4, "frequency_cm-1": 70, "speed_km_per_s": 6.2, "lifetime_ps": 98, "percent_of_heat": 4.9}, {"branch": 3, "at": "q = (1/5, 0, 1/5)", "equivalent_wavevectors": 8, "frequency_cm-1": 107, "speed_km_per_s": 9.2, "lifetime_ps": 12, "percent_of_heat": 2.5}, {"branch": 2, "at": "q = (1/5, 0, 2/5)", "equivalent_wavevectors": 8, "frequency_cm-1": 109, "speed_km_per_s": 5.9, "lifetime_ps": 33, "percent_of_heat": 2.2}], "heat_capacity_weighted_anharmonic_linewidth_percent_of_frequency": 0.83, "cubic_forces_at_classical_thermal_displacements_percent_of_harmonic": 12, "four_phonon_percent_of_heat_carrying_phonons_scattering": 3, "tunnelling_percent_of_conductivity": null}, "structure": {"cell": {"a": 8.425, "c": 8.401}, "sites": [["Mg", "1a", 0, 0, 0], ["Mg", "1c", 0.5, 0.5, 0], ["Mg", "2e", 0, 0.5, 0.5], ["Mg", "2f", 0, 0.5, 0], ["Mg", "4j", 0.2499, 0.2499, 0], ["Mg", "4k", 0.2497, 0.2497, 0.5], ["Mg", "8s", 0.2493, 0, 0.2508], ["Mg", "8t", 0.2485, 0.5, 0.2502], ["Ni", "1b", 0, 0, 0.5], ["Fe", "1d", 0.5, 0.5, 0.5], ["O", "2g", 0, 0, 0.2484], ["O", "2h", 0.5, 0.5, 0.2498], ["O", "4i", 0, 0.5, 0.2491], ["O", "4l", 0.2498, 0, 0], ["O", "4m", 0.2504, 0, 0.5], ["O", "4n", 0.2504, 0.5, 0], ["O", "4o", 0.2432, 0.5, 0.5], ["O", "8r", 0.2501, 0.2501, 0.2502]], "relaxed_in": "r²SCAN+U (U = 2.4 eV on Ni and 2.5 eV on Fe)", "starting_structure": "a calculated one from the Materials Project"}, "ground_state": {"method": "r²SCAN+U", "program": "dft", "energy_above_hull_meV_per_atom": 5, "magnetic_order": "ferrimagnetic", "kind_of_order_is_decided_in_this_method": false}, "notes_on_the_results": {"notes": ["Those differ slightly, which adds to the error of any difference between the runs, and can by itself fail a check.", "The conductivity would be 4% higher without four-phonon scattering, and unchanged in the relaxation-time approximation.", "Our own correction for the longest sound waves, which phono3py's mesh samples poorly, gives 20% of the conductivity.", "The grains' walls are taken to scatter every phonon. The conductivity in grains includes 2.8 W/(m K) of tunnelling, which was calculated again with the walls' scattering added to the modes' widths. The values by axis within one grain include tunnelling.", "Tunnelling isn't calculated again for the mean values without four-phonon scattering and with one isotope of each element, but is held at 2.8 W/(m K).", "By the fitted force constants, the lowest optical mode at Γ is 183 cm⁻¹, moving the atoms mostly along c, with 38% of its kinetic energy on Fe, 30% on Ni, 18% on Mg and 13% on O; and the lowest mode of the waves that double the cell, at X, is 116 cm⁻¹, moving the atoms mostly perpendicular to c, with 53% of its kinetic energy on Mg (21% on Mg7), 34% on O and 13% on Ni. A mode can be low because its atoms are heavy, so these shares needn't show which atom is held most loosely.", "A separate calculation of its harmonic spectrum, by frozen waves, found no imaginary mode at its own wavevectors.", "The remaining notes are on the crystal's structure and ground state.", "The lowest calculated mixture of competing phases rests on the fitted energy of Ni, with which that metal's compounds are usually off by 0.1 eV for each of its atoms, and seldom by over 0.3. Alloys and other metal-rich compounds of Ni are left out in r²SCAN+U, and one of them might lower the mixture.", "The magnetic order is undecided, since the lowest states are too close to rank with confidence."]}, "run_times": {"this_property": ["Drawing of randomly displaced supercells: 4 s on 4 vCPUs (AMD EPYC).", "r²SCAN+U single point, 24 runs (spin-polarised): from 76 s (256 atoms, 1 k-point) to 30 min (320 atoms, 2 k-points) on 16 vCPUs, summing to 3.4 h.", "r²SCAN+U single point, with its SCF unconverged, 2 runs (2 k-points, spin-polarised): 26 min (192 atoms) and 2.2 h (320 atoms) on 16 vCPUs (Intel Xeon).", "r²SCAN+U single point, 2 runs (2 k-points, spin-polarised): 21 min (192 atoms) and 4.8 h (320 atoms) on 32 vCPUs.", "PBEsol+U single point, 3 runs (64 atoms, spin-polarised): from 16 s (3×3×3 k-mesh) to 33 s (5×5×5 k-mesh) on 16 vCPUs (Intel Xeon), summing to 71 s.", "PBEsol+U search for the lowest filling of the orbitals (64 atoms, 4 k-points, spin-polarised, light settings): 87 s on 4 vCPUs (AMD EPYC).", "PBEsol+U relaxation (64 atoms, 3×3×3 k-mesh, spin-polarised, 6 steps): 31 s on 16 vCPUs (Intel Xeon).", "PBEsol+U single point with band energies, 2 runs (64 atoms, 5×5×5 k-mesh, spin-polarised): 1.7 min (bands at 66 k-points) and 2.0 min (bands at 52 k-points) on 16 vCPUs (Intel Xeon).", "PBEsol+U DFPT permittivity and Born charges with their ground state (64 atoms, 3×3×3 k-mesh, further k-points of its own for the field's response, spin-polarised): 5.9 min on 16 vCPUs (Intel Xeon).", "phono3py and FourPhonon, phonon Boltzmann transport with three-phonon scattering and randomly sampled four-phonon processes, after a fit of force constants to given forces (64 atoms, 125 three-phonon q-points): 15 min on 16 vCPUs (Intel Xeon).", "Together these used 269 vCPU-hours."]}}